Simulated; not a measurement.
{"series": "surface segregation, as the top layers change (dopant: Pb; crystal: Si; face: (001)-2×1; cover: none)", "what_changes": "the top layers", "about": "These values are gathered from the members' own records, and the series may have further members that aren't given here. A pair of members is compared in the methods that have both. The methods disagree on it if two put it in opposite orders, each by more than any stated margin, and it's otherwise too close to tell if one is within that margin. Signs are counted likewise. A percentage is null where the mean size is within the margin. Agreement between methods doesn't show that they're right.", "quantities": [{"quantity": "the segregation energy from a deep layer to the lowest site in the outermost layer of the atoms that it replaces, with any cover left in place, in eV", "methods_and_checks": ["Plane-wave PAW DFT on slabs in the DFT code, with no zero-point terms. The structures were relaxed with r²SCAN+rVV10, and any other method is a single point on those. This sort of step missed our check against measurements. Against 6 measured segregation enthalpies on Si(001) and Ge(001), r²SCAN+rVV10 was off by 0.29 eV on average (53% of their mean size), and too low in 4. On the same structures the error was 0.30 eV (53%) in HSE06-D3(BJ), 0.26 eV (47%) in rev-vdW-DF2, 0.28 eV (51%) in RPBE. Of 9 differences over 0.3 eV between those cases, r²SCAN+rVV10 had the right sign in 8, and was off by 0.39 eV (72%) on average. The references are all one laboratory's, from growth that may not have reached equilibrium, and no compound was checked. RPBE has no dispersion term, so can put a state that dispersion binds, as it does a large adsorbed molecule, far too high. The methods' agreement is therefore also counted without it. "], "members": [{"member": "the crystal's own", "r²SCAN+rVV10": -1.75, "HSE06-D3(BJ)": -1.64, "rev-vdW-DF2": -1.83, "RPBE": -1.92}, {"member": "with its top layer of As, where the dopant replaces only Si, whose outermost layer is the buried second one", "note": "Its own record lists a doubt.", "r²SCAN+rVV10": -0.65, "HSE06-D3(BJ)": -0.57, "rev-vdW-DF2": -0.68, "RPBE": -0.68, "ωB97M-V": -0.51}, {"member": "with its top layer of Ge, where the dopant replaces only Si, whose outermost layer is the buried second one", "r²SCAN+rVV10": -0.62, "HSE06-D3(BJ)": -0.53, "rev-vdW-DF2": -0.73, "RPBE": -0.72}, {"member": "with its top layer of P, where the dopant replaces only Si, whose outermost layer is the buried second one", "note": "Its own record lists a doubt.", "r²SCAN+rVV10": -0.73, "HSE06-D3(BJ)": -0.65, "rev-vdW-DF2": -0.76, "RPBE": -0.78}, {"member": "with its top layer of Sb, where the dopant replaces only Si, whose outermost layer is the buried second one", "note": "Its own record lists a doubt.", "r²SCAN+rVV10": -0.49, "HSE06-D3(BJ)": -0.44, "rev-vdW-DF2": -0.53, "RPBE": -0.52, "ωB97M-V": -0.4}, {"member": "with its top two layers of Ge, where the dopant replaces only Si, whose outermost layer is the buried third one", "note": "Its own record lists a doubt.", "r²SCAN+rVV10": -0.48, "HSE06-D3(BJ)": -0.31, "rev-vdW-DF2": -0.56, "RPBE": -0.53}], "agreement": {"margin": 0.03, "all methods but RPBE": {"on_each_member's_sign": {"agree": 6, "disagree": 0}, "on_each_pair's_order": {"agree": 12, "disagree": 1, "too_close_to_tell": 2}}, "all methods": {"on_each_member's_sign": {"agree": 6, "disagree": 0}, "on_each_pair's_order": {"agree": 12, "disagree": 1, "too_close_to_tell": 2}}, "HSE06-D3(BJ) against r²SCAN+rVV10": {"on_each_member's_sign": {"agree": 6, "disagree": 0}, "on_each_pair's_order": {"agree": 13, "disagree": 0, "too_close_to_tell": 2}, "mean_difference": 0.0967, "mean_absolute_difference_as_percent_of_the_mean_size": 12.3, "mean_absolute_difference_in_changes_between_members_as_percent_of_their_mean_size": 9.9}, "rev-vdW-DF2 against r²SCAN+rVV10": {"on_each_member's_sign": {"agree": 6, "disagree": 0}, "on_each_pair's_order": {"agree": 12, "disagree": 0, "too_close_to_tell": 3}, "mean_difference": -0.0617, "mean_absolute_difference_as_percent_of_the_mean_size": 7.8, "mean_absolute_difference_in_changes_between_members_as_percent_of_their_mean_size": 8.3}, "ωB97M-V against r²SCAN+rVV10": {"on_each_member's_sign": {"agree": 2, "disagree": 0}, "on_each_pair's_order": {"agree": 1, "disagree": 0}, "mean_difference": 0.115, "mean_absolute_difference_as_percent_of_the_mean_size": 20.2, "mean_absolute_difference_in_changes_between_members_as_percent_of_their_mean_size": 31.3}, "RPBE against r²SCAN+rVV10": {"on_each_member's_sign": {"agree": 6, "disagree": 0}, "on_each_pair's_order": {"agree": 13, "disagree": 0, "too_close_to_tell": 2}, "mean_difference": -0.0717, "mean_absolute_difference_as_percent_of_the_mean_size": 9.1, "mean_absolute_difference_in_changes_between_members_as_percent_of_their_mean_size": 12.8}}}, {"quantity": "the segregation energy from a deep layer to the lowest site in the second outermost layer of the atoms that it replaces, with any cover left in place, in eV", "methods_and_checks": ["Plane-wave PAW DFT on slabs in the DFT code, with no zero-point terms. The structures were relaxed with r²SCAN+rVV10, and any other method is a single point on those. This sort of step missed our check against measurements. Against 6 measured segregation enthalpies on Si(001) and Ge(001), r²SCAN+rVV10 was off by 0.29 eV on average (53% of their mean size), and too low in 4. On the same structures the error was 0.30 eV (53%) in HSE06-D3(BJ), 0.26 eV (47%) in rev-vdW-DF2, 0.28 eV (51%) in RPBE. Of 9 differences over 0.3 eV between those cases, r²SCAN+rVV10 had the right sign in 8, and was off by 0.39 eV (72%) on average. The references are all one laboratory's, from growth that may not have reached equilibrium, and no compound was checked. RPBE has no dispersion term, so can put a state that dispersion binds, as it does a large adsorbed molecule, far too high. The methods' agreement is therefore also counted without it. "], "members": [{"member": "the crystal's own", "r²SCAN+rVV10": -0.49, "HSE06-D3(BJ)": -0.36, "rev-vdW-DF2": -0.59, "RPBE": -0.61}, {"member": "with its top layer of As, where the dopant replaces only Si, whose outermost layer is the buried second one", "note": "Its own record lists a doubt.", "r²SCAN+rVV10": -0.49, "HSE06-D3(BJ)": -0.47, "rev-vdW-DF2": -0.48, "RPBE": -0.49, "ωB97M-V": -0.49}, {"member": "with its top layer of Ge, where the dopant replaces only Si, whose outermost layer is the buried second one", "r²SCAN+rVV10": -0.34, "HSE06-D3(BJ)": -0.31, "rev-vdW-DF2": -0.35, "RPBE": -0.36}, {"member": "with its top layer of P, where the dopant replaces only Si, whose outermost layer is the buried second one", "note": "Its own record lists a doubt.", "r²SCAN+rVV10": -0.59, "HSE06-D3(BJ)": -0.57, "rev-vdW-DF2": -0.58, "RPBE": -0.6}, {"member": "with its top layer of Sb, where the dopant replaces only Si, whose outermost layer is the buried second one", "note": "Its own record lists a doubt.", "r²SCAN+rVV10": -0.37, "HSE06-D3(BJ)": -0.36, "rev-vdW-DF2": -0.36, "RPBE": -0.37, "ωB97M-V": -0.38}, {"member": "with its top two layers of Ge, where the dopant replaces only Si, whose outermost layer is the buried third one", "note": "Its own record lists a doubt.", "r²SCAN+rVV10": -0.23, "HSE06-D3(BJ)": -0.2, "rev-vdW-DF2": -0.21, "RPBE": -0.22}], "agreement": {"margin": 0.03, "all methods but RPBE": {"on_each_member's_sign": {"agree": 6, "disagree": 0}, "on_each_pair's_order": {"agree": 11, "disagree": 1, "too_close_to_tell": 3}}, "all methods": {"on_each_member's_sign": {"agree": 6, "disagree": 0}, "on_each_pair's_order": {"agree": 11, "disagree": 1, "too_close_to_tell": 3}}, "HSE06-D3(BJ) against r²SCAN+rVV10": {"on_each_member's_sign": {"agree": 6, "disagree": 0}, "on_each_pair's_order": {"agree": 12, "disagree": 0, "too_close_to_tell": 3}, "mean_difference": 0.04, "mean_absolute_difference_as_percent_of_the_mean_size": 9.6, "mean_absolute_difference_in_changes_between_members_as_percent_of_their_mean_size": 27.0}, "rev-vdW-DF2 against r²SCAN+rVV10": {"on_each_member's_sign": {"agree": 6, "disagree": 0}, "on_each_pair's_order": {"agree": 12, "disagree": 0, "too_close_to_tell": 3}, "mean_difference": -0.01, "mean_absolute_difference_as_percent_of_the_mean_size": 6.4, "mean_absolute_difference_in_changes_between_members_as_percent_of_their_mean_size": 27.8}, "ωB97M-V against r²SCAN+rVV10": {"on_each_member's_sign": {"agree": 2, "disagree": 0}, "on_each_pair's_order": {"agree": 1, "disagree": 0}, "mean_difference": -0.005, "mean_absolute_difference_as_percent_of_the_mean_size": 1.2, "mean_absolute_difference_in_changes_between_members_as_percent_of_their_mean_size": 8.3}, "RPBE against r²SCAN+rVV10": {"on_each_member's_sign": {"agree": 6, "disagree": 0}, "on_each_pair's_order": {"agree": 12, "disagree": 0, "too_close_to_tell": 3}, "mean_difference": -0.0233, "mean_absolute_difference_as_percent_of_the_mean_size": 6.4, "mean_absolute_difference_in_changes_between_members_as_percent_of_their_mean_size": 30.4}}}]}